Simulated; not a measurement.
{"formula": "K6OBr3", "space_group": "R-3c", "property": "orbital make-up of the electronic states", "method": {"name": "r²SCAN+rVV10, with Löwdin's projections of the states", "program": "our DFT code", "known_error": "In our tests on 61 crystals, our DFT code and VASP agreed within 0.05 eV on a centre and 1 point on a share nine times in ten, but another choice of orbitals often changes a share by 10 to 60% of itself, and typically moves a centre by 0.1 eV, or by 0.3 for an early metal's d and 0.7 for a metal's p."}, "notes": ["Our DFT code projects the states on free atoms' orbitals, made orthogonal by Löwdin's method, and our own script averages over energy, so counts and shares are approximate.", "A shell's centre is the mean energy of the middle 80% of its filled states, over all its element's atoms, and its marks are the means around their 10% and 90% points. Its count includes its share of the bonds, so a formally empty shell has one too.", "What a shell has below the lowest energy that is counted, as in the 2s bands of N, O and F, is left out, so its count can be short.", "Energies are from the valence-band top, and states are counted down to −12 eV, or −17 for K 3p. A shell may have gaps between its marks, so its centre is a mean and needn't be a level. Weight in a distant band can pull a mark far out, and the centre too.", "The shares of the highest filled and the lowest empty state are means over any states that are degenerate with them. Those within 0.3 eV can differ, since a flatter band nearby can outweigh that state.", "These states are calculated without spin–orbit coupling, which would split Br 4p.", "The remaining notes are on the crystal's structure and ground state.", "r²SCAN+rVV10 can choose the wrong magnetic order, or give one to a crystal that really has none."], "caution": "Some of these results are doubtful; see the notes after them.", "values": {"filled_shells": {"K 3p": {"electrons_per_atom": 5.9, "centre_eV": -15.46, "lower_mark_eV": -15.7, "upper_mark_eV": -15.2}, "O 2p": {"electrons_per_atom": 5.4, "centre_eV": -1.78, "lower_mark_eV": -1.8, "upper_mark_eV": -1.7}, "Br 4p": {"electrons_per_atom": 5.7, "centre_eV": -4.99, "lower_mark_eV": -5.3, "upper_mark_eV": -4.8}}, "shares_within_0.3_eV_of_the_valence_band_top_percent": {"Br 4p": 5, "O 2p": 3, "the rest": 91}, "shares_within_0.3_eV_of_the_conduction_band_bottom_percent": {"Br 4p": 5, "O 2p": 2, "the rest": 93}, "shares_of_the_highest_filled_state_percent": {"Br 4p": 7, "O 2p": 3, "the rest": 90}, "shares_of_the_lowest_empty_state_percent": {"Br 4p": 2, "O 2p": 2, "the rest": 96}}, "structure": {"cell": {"a": 12.509, "c": 14.938}, "sites": [["K", "36f", 0.0241, 0.1768, 0.3987], ["O", "6b", 0, 0, 0], ["Br", "18e", 0.3724, 0, 0.25]], "relaxed_in": "r²SCAN+rVV10", "starting_structure": "a calculated one from the Alexandria database"}, "ground_state": {"method": "r²SCAN+rVV10", "program": "our DFT code", "energy_above_hull_meV_per_atom": 18, "magnetic_order": "antiferromagnetic"}, "notes_on_the_results": {"notes": ["The highest energy at which K 3p holds most of the states is −14.77 eV, and the next band begins 9.40 eV above that.", "The rest of the states lies in shells that aren't named, such as most elements' outer s, or in no orbital, as between the atoms. At the valence-band top and conduction-band bottom it is so large that the named shells are a poor description. Most metals' empty p shells aren't projected on, so their neighbours' counts and shares take in part of that weight.", "The remaining notes are on the crystal's structure and ground state.", "Each spin is spread over several atoms or lies between them. The spin density's absolute value adds up to 0.90 μB per formula unit, and the moments within atomic spheres, without their signs, to 0.06. The state that counts as parallel spins has a net moment of 0.99 μB per formula unit.", "In rougher runs, whose k-points may differ, another magnetic order lies only 0.9 meV per K above the one that is given, and has a gap in r²SCAN+rVV10 that is about 0.3 eV narrower."]}, "run_times": {"this_property": ["Our DFT code, r²SCAN+rVV10 single point with density of states (20 atoms, 4×4×4 k-mesh, 7×7×7 k-mesh for the density of states, spin-polarised): 4.5 min on 16 vCPUs (Intel Xeon)."]}}